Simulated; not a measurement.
{"formula": "SnF4", "space_group": "I4/mmm", "property": "relaxed structure and ground state", "method": {"name": "PBE", "program": "VASP 6.6.1", "in_general": "The crystal is relaxed with density functional theory in VASP, a plane-wave PAW code, using PBE, a GGA functional, with spin. DFT starts from a learned potential's guess (PET-MAD or PET-OMat) where that lies near the starting structure, and from the starting structure too where the guess goes far. A few collinear magnetic orders are tried wherever a moment survives, and the relaxation keeps the starting symmetry unless such an order lowers it. All this is at 0 K, for perfectly ordered crystals, without zero-point energy, spin–orbit coupling, a Hubbard U or long-range dispersion forces. VASP gives the energies, forces and stresses, and our own optimiser moves the atoms and the cell, with the stress corrected for the finite cutoff."}, "structure": {"cell": {"a": 4.161, "c": 8.859}, "sites": [["Sn", "2a", 0, 0, 0], ["F", "4c", 0, 0.5, 0], ["F", "4e", 0, 0, 0.2143]], "relaxed_in": "PBE", "starting_structure": "a measured one from the Crystallography Open Database", "before_relaxation": {"space_group": "I4/mmm", "cell": {"a": 4.05, "c": 7.93}, "sites": [["Sn", "2a", 0, 0, 0], ["F", "4c", 0, 0.5, 0], ["F", "4e", 0, 0, 0.237]]}}, "values": {"volume_Å3_per_atom": 15.34, "density_g_per_cm3": 4.21, "formation_energy_eV_per_atom": -2.355, "band_gap_eV": 3.26, "least_direct_gap_eV": 3.52, "magnetic_order": "none"}, "measured": ["Measured at an unlisted temperature: a = 4.050 Å and c = 7.930 Å (Naturwissenschaften 49, 254, 1962; COD 1528582). The relaxed volume is 17.9% larger. In the measured cell, the relaxed fractional coordinates put every atom within 0.18 Å of its measured place."], "notes_on_the_results": {"notes": ["Relaxed SnF₄: space group I4/mmm, 5 atoms in the primitive cell, 15.34 Å³ per atom, 4.21 g/cm³", "Neighbours: Sn has 6 F (2 at 1.90 and 4 at 2.08 Å) [SnF₆ octahedron]. F1 has 2 Sn at 2.08 Å (180° apart). F2 has 1 Sn at 1.90 Å.", "The strongest bonds, judged by their lengths, form layers, and the shortest contact between those is F–F at 3.01 Å.", "Formation energy: −2.355 eV per atom, from grey Sn (space group Fd-3m) and F₂ molecules.", "Magnetism: no moments survive from a start with parallel spins.", "Band gap (PBE): 3.26 eV, indirect, from the zone-boundary point k = (0.5, 0.5, 0) to Γ. The least direct gap is 3.52 eV, at Γ. Here k is in the reciprocal axes of the conventional cell."]}, "run_times": {"this_calculation": ["VASP, PBE single point (5 atoms, 75 k-points, spin-polarised, light settings): 13 s on 16 vCPUs (AMD EPYC).", "The learned potential PET-OMat, finite-difference Hessian to precondition DFT's relaxation, 3 runs (5 atoms): 6 to 9 s each on 4 vCPUs (AMD EPYC), summing to 23 s.", "VASP, PBE relaxation, 3 runs (5 atoms): from 25 s (75 k-points, 3 steps) to 45 s (75 k-points, 7 steps) on 16 vCPUs, summing to 1.8 min.", "VASP, PBE single point with band energies (5 atoms, 128 k-points, bands at 98 k-points): 19 s on 16 vCPUs (AMD EPYC).", "Together these used 39 vCPU-minutes."]}}